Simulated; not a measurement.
{"material": "amorphous As₃₀Ge₁₁Te₄₃S₁₆", "nominal_atomic_percent": {"As": 30.0, "Ge": 11.0, "S": 16.0, "Te": 43.0}, "how_its_cells_were_made": "A learned potential (a NEP) cooled 6 melts of about 100 atoms (starting temperature 1200 K) at 0.7 K/ps, under 0.3 GPa, and another, PET-MAD, annealed them. VASP, in r²SCAN+rVV10 without spin, then relaxed each glass's atoms and volume at 0 K. The melts were cooled under a load, which was chosen to bring six trial glasses near their measured densities. So fast a quench leaves more disorder than a real glass has, and the composition may really crystallise or unmix.", "cell": "Number 1 of 6. One cell's values scatter about the glass's.", "atoms_in_the_cell": {"As": 30, "Ge": 11, "S": 16, "Te": 43}, "structure": {"method": "A learned potential's quench, last relaxed in r²SCAN+rVV10 by our DFT code.", "cubic_cell_side_angstrom": 14.635, "positions_angstrom": {"As": [[10.18, 5.06, 11.9], [8.69, 0.73, 12.37], [14.03, 13.84, 14.21], [3.38, 8.82, 1.73], [7.67, 10.53, 8.46], [6.6, 13.45, 0.43], [7.25, 8.8, 3.46], [2.4, 9.02, 8.02], [4.92, 1.63, 1.6], [13.95, 2.36, 5.95], [12.35, 6.89, 7.06], [0.92, 2.63, 13.82], [1.15, 0.67, 0.67], [2.2, 7.57, 11.1], [4.68, 0.94, 13.83], [12.75, 7.43, 13.49], [13.84, 0.73, 4.04], [9.09, 5.17, 6.01], [3.86, 6.86, 12.85], [10.31, 7.3, 13.02], [11.06, 0.33, 1.51], [7.53, 2.79, 13.3], [9.87, 3.52, 13.85], [4.1, 9.21, 6.22], [2.28, 7.33, 0.07], [12.86, 11.7, 4.5], [12.12, 13.98, 5.21], [0.58, 0.55, 7.15], [10.14, 14.25, 3.72], [1.46, 6.9, 7.08]], "Ge": [[1.86, 1.7, 8.91], [7.45, 1.14, 8.63], [6.27, 2.94, 6.02], [13.79, 0.67, 10.69], [9.5, 10.77, 5.03], [13.83, 5.99, 10.2], [6.14, 7.14, 9.9], [2.76, 2.78, 5.98], [4.87, 9.1, 12.8], [7.66, 3.6, 9.04], [10.55, 0.3, 9.4]], "S": [[0.56, 2.41, 10.57], [9.87, 1.93, 10.83], [12.54, 1.15, 8.89], [2.86, 3.53, 8.07], [1.31, 5.5, 10.9], [4.5, 3.32, 4.68], [2.44, 0.57, 5.88], [3.68, 7.55, 9.32], [5.94, 0.95, 6.96], [9.16, 8.57, 4.67], [12.68, 13.38, 1.32], [0.93, 3.68, 5.05], [6.24, 4.58, 7.55], [11.5, 10.68, 6.07], [13.43, 5.17, 8.13], [9.34, 0.51, 7.56]], "Te": [[7.09, 9.12, 11.49], [10.69, 8.37, 10.58], [11.22, 8.79, 2.07], [6.28, 12.53, 2.97], [0.61, 4.11, 1.4], [12.31, 2.33, 2.61], [3.01, 5.37, 1.7], [9.69, 11.86, 2.66], [13.44, 8.57, 10.25], [1.54, 10.68, 1.47], [11.53, 5.45, 5.02], [10.55, 12.5, 10.3], [10.02, 4.34, 8.31], [14.28, 7.87, 5.52], [12.74, 4.54, 12.08], [8.4, 8.96, 1.1], [12.76, 6.44, 1.32], [5.44, 10.07, 0.52], [0.37, 12.01, 6.03], [7.49, 1.11, 1.49], [6.56, 6.23, 3.64], [7.14, 14.07, 10.68], [0.98, 10.13, 13.44], [2.72, 13.89, 13.79], [6.56, 5.33, 1.04], [3.74, 0.26, 9.98], [3.35, 3.07, 13.02], [12.16, 9.96, 14.36], [7.27, 8.05, 7.66], [5.08, 10.97, 9.19], [3.17, 10.89, 11.84], [0.27, 12.97, 10.53], [2.69, 11.06, 4.81], [12.44, 0.85, 12.92], [8.45, 12.31, 13.81], [12.88, 12.0, 8.92], [4.06, 14.17, 2.99], [8.45, 2.99, 4.63], [3.4, 6.85, 5.32], [7.48, 11.88, 6.2], [9.39, 5.28, 1.08], [6.73, 4.45, 11.32], [3.89, 13.04, 7.86]]}}, "density": {"method": "The volume that VASP's r²SCAN+rVV10 gave after the learned potential's quench.", "known_error": "It was about 4% under the measured density in 32 chalcogenide glasses and films.", "g_per_cm3": 4.79}, "thermal_conductivity": {"method": "Calculated by the harmonic theory of Allen and Feldman, in r²SCAN+rVV10 without spin, by our plane-wave PAW DFT code. That relaxed the cell's atoms again at its volume, to 0.003 eV/Å, and found its force constants by perturbation theory, at 300 eV and Γ. They were interpolated to 4×4×4 wavevectors, with the long-ranged forces of the Born charges. A mode's diffusivity sums its couplings to the others by the heat flux, and we gave that sum's delta function a Gaussian's standard deviation of 0.39 meV, which is four spacings of the lower half of the modes. The modes have Bose–Einstein statistics, and the structure is frozen at every temperature. Anharmonicity, the long free paths of sound waves, any electrons' heat and a film's interfaces are left out.", "known_error": "It usually reads low, and it failed its check on changes. For about 35 chalcogenide glasses and films at room temperature, it gave a median of about 0.75 of the measured value, and 0.6 to 1.15 for eight in ten. Most bulk selenides read about 0.7, as did Ge₂Sb₂Te₅, the best-measured film, while one laboratory's films and two Te-rich glasses mostly read high. It followed the changes among bulk Ge–Ga–Se glasses, but among like tellurides it did worse than assuming none. Other temperatures are unchecked, and many such glasses soften or crystallise below 600 K.", "at_300_k_w_per_m_k": 0.113, "along_x_y_and_z_at_300_k_w_per_m_k": [0.133, 0.0983, 0.107], "by_temperature_w_per_m_k": {"100 K": 0.105, "150 K": 0.109, "200 K": 0.111, "250 K": 0.112, "300 K": 0.113, "400 K": 0.113, "500 K": 0.113, "600 K": 0.114}}, "dielectric_response": {"method": "Perturbation theory in r²SCAN+rVV10 by our DFT code, on one shifted k-point, with the ions' part from the harmonic modes at Γ. One soft mode can dominate that part in a cell.", "known_error": "These weren't checked against measurements, and defect levels in a quenched cell's gap can inflate them. In 99 chalcogenide cells the electronic constant was a median 6% above that of a method in VASP, and the static one 9%. In this cell, the program warned that the k-points may be too few for this response.", "electronic_dielectric_constant": 11.4, "static_dielectric_constant": 16.7, "mean_born_charges_e": {"As": 0.82, "Ge": 2.32, "S": -1.77, "Te": -0.51}}, "run_times": ["r²SCAN+rVV10 relaxation, perturbation theory with a field and Allen–Feldman sums in our DFT code (100 atoms): 1,117 s on 16 vCPUs (AMD EPYC)."]}